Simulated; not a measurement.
{"defect": "a vacancy of O", "place": "4.3 Å from the electrode's outer plane at interface 1, in the amorphous HfO₂", "stack": "amorphous HfO₂ between TiN(001) electrodes", "series": ["A vacancy of O, in a stack of amorphous HfO₂ between TiN(001) electrodes, by its depth"], "model": "The clean cell has 289 atoms and an area of 116 Å², with sides of 10.8 and 10.8 Å. It repeats the electrode and the oxide with no vacuum, so it's a shorted capacitor with two interfaces, whose outer planes of metal are 18.8 Å apart. The electrode is 5 atomic planes of rock-salt TiN(001). It has r²SCAN's lattice. The oxide has its exact formula, with no further oxygen for the electrode. So thin a glass lies partly in layers along the electrodes. The learned potential PET-MAD melted the oxide and cooled it over 19 ps to its bulk's density, with springs that kept the electrode whole and the layers from mixing. r²SCAN took the lowest of 3 such stacks, tried 14 local disturbances on it (none of the last round lowered it by over 0.06 eV), and relaxed its atoms and period. It is one model, and a real interface has many structures. A barrier comes from a straight line through the oxide's inner potentials, extended towards the metal, though in a glass they can bend. ", "method": "Plane-wave PAW DFT, with waves that fade out about a cutoff of 510 eV and end at 561, a shifted 2×2×1 k-mesh and 0.2 eV of Gaussian smearing, extrapolated to none. The meta-GGA r²SCAN and the screened hybrid HSE06 each relaxed all the atoms, and the meta-GGA LAK is a single point on r²SCAN's structures. Each functional's last run had a search for lower electronic states, and a free spin unless a note says otherwise. A hybrid gives the oxide the widest gap of these, and is the least suited to the metal. The learned potential PET-MAD relaxed 8 starts at this site. r²SCAN relaxed 1 of the resulting forms and the unrelaxed site, and then the lowest with its ions moved as for a higher and a lower charge. HSE06 began from r²SCAN's lowest, from any near rival of another charge, from the unrelaxed site, and with those moves if a level lay near the Fermi level. Before r²SCAN's lowest form was chosen, another learned potential relaxed 64 distortions of the best so far, and r²SCAN relaxed 1 of the new forms that it gave. The lattice is the clean stack's. Every formation energy includes r²SCAN's step to a 4×4×1 mesh, which is +0.02 eV. The oxide's band edges are its bulk's in the same functional, lined up by the potential at its inner atoms. A glass's lie in the tails of its bands. The cell is neutral, so any charge on the defect comes from the electrodes, whose Fermi level sets it. Every value is for this cell's 8.6 × 10¹³ defects per cm², with no correction to a lone defect. Inside the oxide that density favours smaller charges, lowers a positive defect's levels and raises a negative one's. No value has vibrations or temperature.", "known_errors": "Against 10 measured barriers for electrons, in stacks with stoichiometric interfaces, HSE06 was 1.34 eV off on average (42% of their size), mostly too low. That failed our check, as it did no better between like cases than predicting no change. Against 8 measured barriers for electrons, in stacks with oxidised interfaces, HSE06 was 0.80 eV off on average (25% of their size), mostly too low. That failed our check, as it did no better between like cases than predicting no change. A defect's shift of the barrier had the measured sign in 9 of 9 cases in HSE06, as a median over sites, though 7 of those medians were under 0.1 eV. No formation energy or size of a shift was checked. Where this model's barriers differ from a real gate's, a defect inside the oxide can take another charge there, and its energy differs by about its charge times that. In r²SCAN, doubling the cell's area (at one k-point) lowered the formation energies of charged defects inside the oxide by 0.07 to 0.21 eV in HfO₂ (four cases, averaging 3.5% of their mean size) and by 0.4 to 0.5 eV in SiO₂ (three, 23%). It moved two in amorphous Al₂O₃ by −0.1 and +0.7 eV, the second of which had rebuilt the small cell's glass, and two at an interface by up to 0.06 eV. A harder search, from other random starts, agreed within 0.02 eV in 22 of 23 sampled cases, and lowered one O vacancy in a glass by 1.4 eV (23%). Both used only PET-MAD. Further starts from another learned potential lowered 5 of 50 cases by over 0.1 eV, by a median of 0.4 eV (19%) and up to 4.8, and the method says whether this case had those. No search annealed, so a lower form can still be missed, above all in a glass.", "notes": ["The functionals give it different charges, as the electrode's gain shows, and so different shifts.", "It's only metastable here: a relaxation in which the vacancy hopped or its surroundings rebonded gave a lower formation energy, of about 5.78 eV in HSE06.", "In HSE06 the spins of far atoms differ from the clean stack's, which adds noise to that energy."], "conventions": "A formation energy exchanges atoms with O₂ molecules. Edges and peaks count from the Fermi level, and the near atoms' places from the defect, with z rising through the oxide from interface 1 to 2. The barrier runs from the Fermi level to the oxide's conduction edge, and HSE06's is for its own relaxed stack. The bands' shift fades towards a far electrode because the two are shorted. The barrier's shift follows that of the bands back to the nearer interface, and a positive one raises the electrode's effective work function. A peak is one in the density of Kohn–Sham states on the oxide's atoms near the defect, between −5 and +2.8 eV, and isn't a charge transition level. An orbital of both spins that lay wholly on those atoms would count as two states. The energy of moving this site's O atom elsewhere is the vacancy's formation energy plus that of the O in its new place, in a separate cell with r²SCAN's structure, so the two don't interact. A negative scavenging energy means that the electrode's interior would take it. An O that is added at the interface often takes another's site and pushes that one along it or into the oxide, so its energy depends on this model's structure.", "the_site_in_the_clean_stack_in_r²SCAN": [{"atom": "O153", "bonds_angstrom": ["Hf 1.91", "Hf 2.03"], "bader_charge": -1.29}], "formation_energy_eV": {"HSE06": 6.27, "LAK": 6.46, "r²SCAN": 6.46}, "scavenging_energies_eV": {"between the electrode's inner atoms": {"HSE06": 7.93, "LAK": 8.36, "r²SCAN": 8.06}, "in a vacancy of N that the electrode already has": {"HSE06": 2.24, "LAK": 1.94, "r²SCAN": 1.83}}, "electron_barrier_of_the_clean_interface_eV": {"HSE06": 1.36, "LAK": 1.04, "r²SCAN": 1.04}, "shift_of_that_barrier_eV": {"HSE06": -0.04, "LAK": 0.03, "r²SCAN": -0.07}, "agreement_of_the_functionals": {"formation_energy": "the same sign in all, with a spread of 0.19 eV, or 3% of its mean size", "shift_of_the_barrier": "opposite signs, with a spread of 0.10 eV"}, "relaxed_structure": {"HSE06": {"bonds_angstrom": {"Hf221": {"O223": 1.95, "O178": 2.0, "O237": 2.01, "O158": 2.3}, "Hf281": {"O150": 1.98, "O216": 2.09, "O289": 2.12, "O200": 2.14, "N112": 2.23, "O235": 2.31}}, "distances_across_the_vacancy_angstrom": {"Hf221–Hf281": {"now": 3.78, "clean": 3.53}}, "broken_bonds_angstrom": {"Hf221–O253": 2.93}, "largest_move_of_a_host_atom_angstrom": {"within 5 Å": 0.45, "beyond": 0.16}, "near_atoms_angstrom": {"Hf221": [0.61, 1.35, 1.0], "Hf281": [1.27, -0.96, -1.92], "O150": [0.9, 0.98, -2.14], "O200": [2.26, -1.43, -0.08], "O255": [-0.31, -2.78, 0.22], "O289": [-0.69, -1.75, -2.16], "O276": [0.78, -1.67, 2.28], "O223": [-0.85, 1.69, 2.24], "O158": [2.77, 1.3, 0.22], "O237": [0.44, 3.06, -0.04], "O178": [1.7, 0.9, 2.61], "Hf189": [-1.12, -2.34, 2.07], "O240": [-2.24, -0.7, 2.38], "O182": [-3.1, -1.38, -0.01], "Hf224": [-3.45, 0.56, 0.94], "Hf176": [0.48, 2.94, -2.15], "Hf219": [1.72, -3.1, 1.02], "O216": [3.32, -0.77, -2.31], "O235": [1.84, -3.19, -2.12], "N112": [1.37, -1.1, -4.15]}}, "r²SCAN": {"bonds_angstrom": {"Hf221": {"O223": 1.95, "O178": 2.0, "O237": 2.01, "O158": 2.28}, "Hf281": {"O150": 1.98, "O216": 2.08, "O289": 2.13, "O200": 2.14, "N112": 2.26, "O235": 2.31}}, "distances_across_the_vacancy_angstrom": {"Hf221–Hf281": {"now": 3.69, "clean": 3.51}}, "broken_bonds_angstrom": {"Hf221–O253": 2.98}, "largest_move_of_a_host_atom_angstrom": {"within 5 Å": 0.42, "beyond": 0.12}}, "r²SCAN's other form, which is the lowest in LAK": {"bonds_angstrom": {"Hf221": {"O223": 1.98, "O178": 2.01, "O237": 2.01, "O158": 2.27, "Hf281": 3.3}, "Hf281": {"O150": 1.99, "O289": 2.1, "O200": 2.11, "O216": 2.17, "O235": 2.53, "N112": 2.76, "Hf221": 3.3}}, "distances_across_the_vacancy_angstrom": {"Hf221–Hf281": {"now": 3.3, "clean": 3.51}}, "broken_bonds_angstrom": {"Hf221–O253": 2.92}, "largest_move_of_a_host_atom_angstrom": {"within 5 Å": 0.2, "beyond": 0.05}}}, "other_minima_without_the_electronic_search": {"HSE06": [{"eV_higher": 0.1}, {"eV_higher": 0.19}], "r²SCAN": [{"eV_higher": 0.11}, {"eV_higher": 0.34}]}, "electrons": {"HSE06": {"oxide_edges_nearest_the_defect_in_the_clean_stack_eV": {"valence": -4.24, "conduction": 1.32}, "those_edges_as_the_layer_of_defects_shifts_them_eV": {"valence": -4.29, "conduction": 1.26}, "peaks_that_it_adds_in_that_gap": [{"eV": -1.16, "state": "filled", "states_on_the_near_atoms": 0.9, "mostly_on": ["Hf221"]}, {"eV": 1.01, "state": "empty", "states_on_the_near_atoms": 1.0, "mostly_on": ["Hf221", "Hf281", "Hf224"]}], "bader_electrons_gained_by_the_electrode": 0.46, "bader_charges": {"Hf221": 2.17, "Hf281": 2.63}, "their_changes_from_the_clean_stack": {"Hf221": -0.52, "Hf281": -0.12}, "spin_on_the_near_atoms_muB": 0.85, "shift_of_the_oxide's_bands_eV_by_distance_from_that_interface": {"5 Å": -0.06, "8 Å": -0.03, "10 Å": -0.03, "12 Å": -0.03, "15 Å": -0.02}}, "LAK": {"oxide_edges_nearest_the_defect_in_the_clean_stack_eV": {"valence": -3.6, "conduction": 0.99}, "those_edges_as_the_layer_of_defects_shifts_them_eV": {"valence": -3.59, "conduction": 0.99}, "peaks_that_it_adds_in_that_gap": [{"eV": -0.62, "state": "filled", "states_on_the_near_atoms": 1.8, "mostly_on": ["Hf221", "Hf281"]}], "bader_electrons_gained_by_the_electrode": 0.01, "bader_charges": {"Hf221": 1.92, "Hf281": 2.36}, "their_changes_from_the_clean_stack": {"Hf221": -0.77, "Hf281": -0.4}, "spin_on_the_near_atoms_muB": 0.0, "shift_of_the_oxide's_bands_eV_by_distance_from_that_interface": {"5 Å": 0.01, "8 Å": 0.01, "10 Å": 0.02, "12 Å": 0.02, "15 Å": 0.01}}, "r²SCAN": {"oxide_edges_nearest_the_defect_in_the_clean_stack_eV": {"valence": -3.45, "conduction": 1.0}, "those_edges_as_the_layer_of_defects_shifts_them_eV": {"valence": -3.51, "conduction": 0.93}, "peaks_that_it_adds_in_that_gap": [{"eV": -0.92, "state": "filled", "states_on_the_near_atoms": 0.9, "mostly_on": ["Hf221"]}], "bader_electrons_gained_by_the_electrode": 0.46, "bader_charges": {"Hf221": 2.13, "Hf281": 2.59}, "their_changes_from_the_clean_stack": {"Hf221": -0.51, "Hf281": -0.12}, "spin_on_the_near_atoms_muB": 0.88, "shift_of_the_oxide's_bands_eV_by_distance_from_that_interface": {"5 Å": -0.07, "8 Å": -0.05, "10 Å": -0.04, "12 Å": -0.03, "15 Å": -0.02}}}, "run_times": ["search of the defect's forms with the learned potential PET-MAD, 5 runs (288 to 290 atoms): 112 to 449 s each on 16 vCPUs (AMD EPYC, Intel Xeon).", "relaxation with r²SCAN, 17 runs (288 to 290 atoms): 139 to 678 s each on 16 vCPUs (AMD EPYC).", "single point with r²SCAN, 13 runs (288 to 290 atoms): 280 to 1,444 s each on 32 vCPUs (AMD EPYC).", "relaxation with r²SCAN, 5 runs (288 atoms): 570 to 1,366 s each on 32 vCPUs (AMD EPYC, Intel Xeon).", "relaxations with a learned potential, and not DFT, 5 runs (288 to 290 atoms): 8 to 14 s each on one shared H100.", "single point with r²SCAN (288 atoms): 47 s on one H200.", "single point with HSE06, 8 runs (288 to 290 atoms): 304 to 658 s each on one H200.", "relaxation with HSE06, 6 runs (288 to 289 atoms): 60 to 152 s each on one H200.", "single point with HSE06 (289 atoms): 296 s on one H100.", "single point with LAK, 8 runs (288 to 290 atoms): 697 to 1,556 s each on 32 vCPUs (AMD EPYC).", "survey of an interstitial's places with the learned potential PET-MAD, 2 runs (290 atoms): 71 to 155 s each on 16 vCPUs (Intel Xeon).", "single point with PBEsol, 5 runs (288 to 290 atoms): 436 to 638 s each on 32 vCPUs (AMD EPYC)."]}